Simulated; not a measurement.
{"formula": "C14H20N2O10", "space_group": "P-1", "property": "spin–orbit splittings at the band edges", "method": {"name": "r²SCAN with spin–orbit coupling", "program": "dft", "known_error": "In our tests on 11 semiconductors with no atom heavier than tellurium, r²SCAN's split-off energies were typically 5% under the measured ones (in Carrier and Wei, arXiv:cond-mat/0403409), while its gaps are usually too narrow, and its spin splittings have had only one test against measurement (Sakano et al., arXiv:1205.3005)."}, "notes": ["The bands, and so the gap, were made self-consistent with spin–orbit coupling, with no atom moved.", "The crystal has an inversion, which with time reversal keeps every level twofold, so no band's spins are split.", "Coordinates of k are in the reciprocal axes of the conventional cell.", "The remaining notes are on the crystal's structure and ground state.", "In a crystal of molecules, the gap in r²SCAN+rVV10 was typically 35 to 45% narrower than by G₀W₀ in our tests."], "values": {"r²SCAN_gap_without_the_coupling_eV": 2.91, "r²SCAN_gap_with_the_coupling_eV": 2.91, "valence_top_at": "zone-boundary point k = (0, 0.5, 0.5)", "conduction_bottom_at": "Γ", "valence_spin_splitting_meV": 0, "valence_spin_splitting_coefficient_α_eV_Å": 0, "conduction_spin_splitting_meV": 0, "conduction_spin_splitting_coefficient_α_eV_Å": 0}, "structure": {"cell": {"a": 4.985, "b": 8.177, "c": 9.688, "alpha": 78.17, "beta": 88.42, "gamma": 84.03}, "sites": [["C", "2i", 0.0488, 0.3307, 0.498], ["C", "2i", 0.159, 0.613, 0.4199], ["C", "2i", 0.2138, 0.4425, 0.4156], ["C", "2i", 0.244, 0.155, 0.2541], ["C", "2i", 0.4035, 0.6213, 0.1209], ["C", "2i", 0.4696, 0.2132, 0.3284], ["C", "2i", 0.431, 0.4903, 0.7592], ["H", "2i", 0.0787, 0.197, 0.5002], ["H", "2i", 0.0619, 0.9716, 0.228], ["H", "2i", 0.1793, 0.439, 0.12], ["H", "2i", 0.2257, 0.9365, 0.9367], ["H", "2i", 0.2885, 0.1217, 0.8796], ["H", "2i", 0.2817, 0.7051, 0.3609], ["H", "2i", 0.2662, 0.5564, 0.809], ["H", "2i", 0.3399, 0.4088, 0.7012], ["H", "2i", 0.3455, 0.8095, 0.731], ["H", "2i", 0.4973, 0.1348, 0.4343], ["O", "2i", 0.0995, 0.2536, 0.1676], ["O", "2i", 0.182, 0.0343, 0.8619], ["O", "2i", 0.2143, -0.005, 0.2884], ["O", "2i", 0.2037, 0.5588, 0.0718], ["O", "2i", 0.4586, 0.7634, 0.0682], ["N", "2i", 0.4217, 0.3881, 0.3319]], "relaxed_in": "r²SCAN+rVV10", "starting_structure": "a measured one from the Crystallography Open Database"}, "ground_state": {"method": "r²SCAN+rVV10", "program": "dft", "energy_above_hull_meV_per_atom": 168, "magnetic_order": "none"}, "notes_on_the_results": {"notes": ["Without the coupling, neither edge is a threefold level that lies clear of the other bands, so no split-off energy is given.", "The remaining notes are on the crystal's structure and ground state.", "Its volume ends 8% smaller than in the measured structure from which it began. The calculation leaves out thermal and zero-point expansion."]}, "run_times": {"this_property": ["r²SCAN single point, 2 runs (46 atoms): 8 s (24 k-points) and 12 s (112 k-points) on 16 vCPUs (AMD EPYC).", "r²SCAN single point with band energies, 3 runs (46 atoms, 24 k-points): from 8 s (bands at 30 k-points) to 24 s (bands at 113 k-points) on 16 vCPUs (AMD EPYC), summing to 46 s.", "r²SCAN+SOC single point with band energies (46 atoms, 24 k-points, with a search for the band edges over many further k-points): 31 s on 16 vCPUs (AMD EPYC).", "Together these used 26 vCPU-minutes."]}}